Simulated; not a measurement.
{"formula": "GaSe2", "space_group": "P1", "property": "point defect", "of": {"defect": "As on Se's site", "site": ["Se", "1a", 0.4973, 0.8919, 0.2387]}, "method": {"name": "r²SCAN+rVV10 supercell at one k-point, searched from several starting structures in PBEsol, corrected for its size, and set against HSE06's band edges", "program": "VASP 6.6.1, with our DFT code for the band edges and the permittivity, and pydefect 0.10.1 for the correction", "known_error": "Twenty-four acceptors' levels were 0.26 eV from measured ones on average, and mostly too deep; formation energies were 0.5 eV off for Schottky and Frenkel pairs, nearly all in halides, and a like calculation of neutral oxygen vacancies was 0.8 eV off."}, "caution": "Some of these results are doubtful; see the notes after them.", "values": {"host_band_gap_eV": 1.6, "stable_charges": [0, -1], "transition_levels": [{"charges": "0/-1", "above_valence_band_eV": 0.15, "below_conduction_band_eV": 1.45, "kind": "probably a shallow acceptor"}], "formation_energy_with_fermi_level_at_valence_band_top_eV": {"0": 1.45, "-1": 1.6}, "formation_energy_with_fermi_level_in_mid_gap_eV": 0.8, "growth_for_these_energies": {"favours_the_defect": "most", "chemical_potentials_from_elements_at_0_K_eV": {"As": -0.34, "Se": 0.0}, "in_equilibrium_with": ["the phases into which the crystal would decompose, in its place", "elemental Se", "solid As₂Se₃ from the Materials Project"]}, "unpaired_electrons": {"0": 1, "-1": 0}}, "structure": {"cell": {"a": 3.849, "b": 6.041, "c": 6.901, "alpha": 69.54, "beta": 87.06, "gamma": 81.91}, "sites": [["Ga", "1a", 0, 0, 0], ["Ga", "1a", 0.324, 0.582, 0.739], ["Se", "1a", 0.1234, 0.9949, 0.6667], ["Se", "1a", 0.4014, 0.4863, 0.4292], ["Se", "1a", 0.4973, 0.8919, 0.2387], ["Se", "1a", 0.8427, 0.4184, 0.9709]], "relaxed_in": "r²SCAN+rVV10", "starting_structure": "a calculated one from the Alexandria database"}, "ground_state": {"method": "r²SCAN+rVV10", "program": "our DFT code", "energy_above_hull_meV_per_atom": 82, "magnetic_order": "none"}, "notes_on_the_results": {"notes": ["Charges from +1 to −1 were calculated, in a supercell of 48 atoms whose images lie 10.6 Å apart. There, at one mean-value k-point, away from Γ, VASP relaxed eleven defect structures with PBEsol, and then, with r²SCAN+rVV10, the best at each charge that the defect held. A relaxation stops, often at its first step in the second functional, once it is predicted to gain under 4 meV more in the first or 8 meV in the second, and that gain is counted. One that runs out of steps may have up to 50 meV left. The size correction (after Kumagai and Oba) uses a static permittivity of 8.3 to 17.6 by axis. Of three sites it is on the one that is lowest at a charge of −1, by 0.52 and 0.61 eV in PBEsol. Its other charges were started only there, and on another site its levels may differ. Of the four sites that Se has, only three were calculated.", "Aligned by the mean electrostatic potential, HSE06's valence-band top lies 0.31 eV below r²SCAN+rVV10's, and its conduction-band bottom 0.25 eV above r²SCAN+rVV10's, whose gap is 1.04 eV with the supercell's settings. Unless it is said below, a deep level stays put while those edges move, so its depth changes by that edge's shift.", "At a charge of 0 the hole has a wide orbital made of the band's own states, so that hole's energy is counted from the valence-band top, and moves with it from r²SCAN to HSE06.", "At a charge of −1, it has 1 Se at 2.40 Å and 2 Ga at 2.41 Å, where Se had 1 Se at 2.41 Å and 2 Ga at 2.45 to 2.48 Å. At a charge of 0, with one unpaired electron and 34% of the atoms' spin on two Se, it has 1 Se at 2.39 Å and 2 Ga at 2.44 Å, where Se had 1 Se at 2.41 Å and 2 Ga at 2.45 to 2.48 Å.", "These energies put the crystal 82 meV per atom above its competing phases of other formulas, so it is taken as level with them, which narrows the chemical potentials' range or fixes them.", "The following capture's numbers are only for information, and aren't settled, since a carrier has a wide orbital, which so small a cell confines. At a charge of 0 the defect can capture an electron from the conduction-band bottom, which frees 1.45 eV. The atoms then move, by 3.1 amu^½ Å in mass-weighted distance, and give 0.16 eV to phonons, so the emission peaks at 1.29 eV. Of that relaxation, 0.06 eV is the correction for the cell's size, mostly for the ions' polarisation beyond it. The motion and its forces are only those within the cell. By the forces that set off that motion, the phonons' mean energy is 17 meV, and so the Huang–Rhys factor is 9.3. That makes the band 0.12 eV wide at half its height in the cold, and 0.22 eV at 300 K. The two states' parabolas cross 2.7 eV up, which is the classical barrier to capture without light. Any error in HSE06's gap passes into these energies.", "With the Fermi level at the valence-band top, the formation energy is 1.56 eV at a charge of +1. By these runs that charge is never stable, and in a larger cell the defect may not keep it.", "No growth is in equilibrium with so unstable a crystal. Its own atoms' chemical potentials are on average 0.08 eV higher than those that are used, and one element's may be many times that, which would shift the formation energies, but not the levels.", "The level (0/−1) is probably shallow, since nearly all of its depth is the correction for the cell's size. Only the nearest neighbours are listed, so longer bonds may be left out.", "The remaining notes are on the crystal's structure and ground state.", "At its size, the gap in r²SCAN+rVV10 is typically 20 to 40% too narrow, by our tests, and can be under half the real one."]}, "run_times": {"this_property": ["Our DFT code, r²SCAN single point, 2 runs (6 atoms): 13 s (72 k-points) and 30 s (280 k-points) on 4 vCPUs (AMD EPYC).", "Our DFT code, r²SCAN single point with band energies, 3 runs (6 atoms, 72 k-points): from 17 s (bands at 75 k-points) to 27 s (bands at 216 k-points) on 4 vCPUs (AMD EPYC), summing to 66 s.", "Our DFT code, HSE06 single point with band energies (6 atoms, 112 k-points, bands at 4 k-points): 2.2 min on 16 vCPUs (AMD EPYC).", "Our DFT code, r²SCAN single point with band energies (6 atoms, 144 k-points, bands at 4 k-points): 24 s on 4 vCPUs (Intel Xeon).", "Our DFT code, r²SCAN DFPT Γ-point phonons, permittivity and Born charges with their ground state (6 atoms, 160 k-points, 576-point k-mesh for the density and further k-points of its own for the field's response): 1.9 min on 16 vCPUs (AMD EPYC).", "pydefect, finite-size charge corrections, 12 runs: 2 s each on 4 vCPUs (AMD EPYC), summing to 24 s.", "Its runs, timed or not, include those on the perfect crystal, and any on an element, but not those behind its hull of competing phases."]}}